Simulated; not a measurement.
{"formula": "Ni2MnGeO6", "space_group": "R3", "property": "lattice thermal conductivity", "of": {"temperature_K": 300}, "method": {"name": "the phonons' Boltzmann equation with three-phonon, four-phonon and isotope scattering but none by spins, and wave-like tunnelling between branches, on forces from r²SCAN+U", "program": "The DFT code, phono3py 4.13 and FourPhonon 1.3, with our own scripts for the force constants", "known_error": "In our test of r²SCAN near 300 K on 44 crystals that are bonded in three dimensions, it lay typically 13% above single crystals' measured values and 50% above polycrystals', and one in ten was off by a factor of 2. None of those was a metal or a magnet, or held hydrogen."}, "notes": ["The conductivity is a mean over directions, for the perfect lattice as it is at 0 K, whether or not that survives to this temperature.", "The force constants were fitted to the forces in 142 randomly displaced supercells, with Born charges found by perturbation theory with PBEsol+U, on the crystal as relaxed in that, with a U of 3.9 eV on Mn and 6.2 eV on Ni.", "The forces are those of the ferrimagnetic state that was calculated, at 0 K. Heat that the spins carry is left out, and so is their scattering of phonons. That scattering would lower the lattice's part, above all where the spins are disordered. In our test at 300 K, MnF₂, MnO and MnTe, and NiO and Fe₂O₃ with a U, came out at 0.7 to 1.4 times their measured conductivities, but Cr₂O₃ at 3.4 times.", "The strongest bonds set the cubic forces' share, which says little of a loosely held atom.", "The carriers' medians are weighted by the heat that each mode carries, and that of the free path needn't be the product of the other two. These medians follow whichever modes still carry the heat, so more scattering can raise them.", "Branches are counted from the lowest at each wavevector.", "The phonons' mesh has 1,089 wavevectors, and a listed mode's share of the heat is that of all its equivalent wavevectors together. The modes nearest Γ also stand for the longer waves that the mesh misses, so their shares, and those of the lowest frequencies, depend on the mesh.", "Tunnelling between branches is in the conductivity, and is left out of the shares of the heat and of the medians.", "The crystal is taken as perfectly ordered, and any mixing of its elements on one kind of site, as in a solid solution, would usually lower the conductivity, and greatly if their masses differ widely.", "An element's sites are numbered in the order in which the structure lists them.", "The heat capacity and the diffusivity too are the vibrations' alone.", "Wavevectors q are in the reciprocal axes of the conventional cell.", "The remaining notes are on the crystal's structure and ground state.", "In our tests on oxides, the gap in r²SCAN with a U missed measured ones by 0.5 eV on average, and was about as often too wide as too narrow.", "r²SCAN+U can choose the wrong magnetic order, or give one to a crystal that really has none."], "caution": "The crystal's structure or ground state is in some doubt; see the notes after the results.", "structure": {"cell": {"a": 4.963, "c": 13.244}, "sites": [["Ni", "3a", 0, 0, 0], ["Ni", "3a", 0, 0, 0.4997], ["Mn", "3a", 0, 0, 0.204], ["Ge", "3a", 0, 0, 0.7065], ["O", "9b", 0.0462, 0.3471, 0.7729], ["O", "9b", 0.0485, 0.6997, 0.2742]], "relaxed_in": "r²SCAN+U (U = 2.4 eV on Ni and 1.7 eV on Mn)", "starting_structure": "a calculated one from the Alexandria database"}, "values": {"conductivity_W_per_m_K": 17, "conductivity_by_axis_W_per_m_K": {"a": 17, "b": 17, "c": 17}, "isotopically_pure_conductivity_W_per_m_K": 17, "conductivity_in_100_nm_grains_W_per_m_K": 9.4, "conductivity_by_axis_within_one_100_nm_grain_W_per_m_K": {"a": 9.5, "b": 9.5, "c": 9.1}, "frequency_below_which_heat_is_carried_in_100_nm_grains_cm-1": {"50%": 125, "90%": 258}, "percent_of_heat_by_the_lowest_three_branches_in_100_nm_grains": 77, "lattice_thermal_diffusivity_mm2_per_s": 5.3, "isochoric_heat_capacity_MJ_per_m3_K": 3.23, "heat_carriers": {"median_free_path_nm": 72, "median_speed_km_per_s": 4.2, "median_lifetime_ps": 14, "percent_of_heat_capacity_that_carries_half_the_heat": 0.7}, "frequency_below_which_heat_is_carried_cm-1": {"50%": 90, "90%": 216}, "percent_of_heat_by_frequency_cm-1": {"0 to 50": 16, "50 to 100": 40, "100 to 150": 24, "150 to 200": 9, "200 to 250": 5, "250 to 300": 3, "over 300": 3}, "percent_of_heat_by_branch": {"1": 25, "2": 29, "3": 32, "4": 2, "5": 1, "6": 1, "7 to 30": 9}, "modes_that_carry_the_most_heat": [{"branch": 3, "at": "q = (1/11, 0, 0)", "equivalent_wavevectors": 6, "frequency_cm-1": 57, "speed_km_per_s": 8.0, "lifetime_ps": 54, "percent_of_heat": 7.9}, {"branch": 3, "at": "q = (0, 0, 1/3)", "equivalent_wavevectors": 2, "frequency_cm-1": 63, "speed_km_per_s": 7.4, "lifetime_ps": 83, "percent_of_heat": 4.9}, {"branch": 2, "at": "q = (1/11, 0, 0)", "equivalent_wavevectors": 6, "frequency_cm-1": 33, "speed_km_per_s": 4.7, "lifetime_ps": 62, "percent_of_heat": 3.1}, {"branch": 1, "at": "q = (1/11, 0, 0)", "equivalent_wavevectors": 6, "frequency_cm-1": 30, "speed_km_per_s": 4.3, "lifetime_ps": 69, "percent_of_heat": 2.9}, {"branch": 3, "at": "q = (1/11, 0, 1/3)", "equivalent_wavevectors": 6, "frequency_cm-1": 86, "speed_km_per_s": 7.6, "lifetime_ps": 21, "percent_of_heat": 2.8}, {"branch": 2, "at": "q = (0, 1/11, 1/3)", "equivalent_wavevectors": 6, "frequency_cm-1": 49, "speed_km_per_s": 4.5, "lifetime_ps": 56, "percent_of_heat": 2.7}, {"branch": 1, "at": "q = (0, 1/11, 1/3)", "equivalent_wavevectors": 6, "frequency_cm-1": 47, "speed_km_per_s": 4.2, "lifetime_ps": 63, "percent_of_heat": 2.6}, {"branch": 3, "at": "q = (1/11, 1/11, 0)", "equivalent_wavevectors": 6, "frequency_cm-1": 97, "speed_km_per_s": 7.7, "lifetime_ps": 22, "percent_of_heat": 2.4}], "heat_capacity_weighted_anharmonic_linewidth_percent_of_frequency": 1.2, "cubic_forces_at_classical_thermal_displacements_percent_of_harmonic": 14, "four_phonon_percent_of_heat_carrying_phonons_scattering": 2, "tunnelling_percent_of_conductivity": 2}, "ground_state": {"method": "r²SCAN+U", "program": "dft", "energy_above_hull_meV_per_atom": 79, "magnetic_order": "ferrimagnetic", "kind_of_order_is_decided_in_this_method": false}, "notes_on_the_results": {"notes": ["The conductivity would be 2% higher without four-phonon scattering, and unchanged in the relaxation-time approximation.", "Our own correction for the longest sound waves, which phono3py's mesh samples poorly, gives 14% of the conductivity.", "The grains' walls are taken to scatter every phonon. The conductivity in grains includes 0.30 W/(m K) of tunnelling, which was calculated again with the walls' scattering added to the modes' widths. The values by axis within one grain include tunnelling.", "By the fitted force constants, the lowest optical mode at Γ is 202 cm⁻¹, moving the atoms mostly along c, with 68% of its kinetic energy on Ni (46% on Ni1 and 22% on Ni2) and 24% on Ge; and the lowest mode of the waves that double the cell, at q = (0, 0, 3/2), is 144 cm⁻¹, moving the atoms mostly perpendicular to c, with 42% of its kinetic energy on Ni (32% on Ni2 and 10% on Ni1), 33% on Ge and 19% on O (17% on O1). A mode can be low because its atoms are heavy, so these shares needn't show which atom is held most loosely.", "A separate calculation of its harmonic spectrum, by frozen waves, found no imaginary mode at its own wavevectors.", "The remaining notes are on the crystal's structure and ground state.", "The magnetic order is undecided, since the lowest states are too close to rank with confidence."]}, "run_times": {"this_property": ["Drawing of randomly displaced supercells: 2 s on 4 vCPUs (AMD EPYC).", "r²SCAN+U single point, 146 runs (spin-polarised): from 11 s (30 atoms, 24 k-points) to 61 s (50 atoms, 50 k-points) on 16 vCPUs, summing to 48 min.", "PBEsol+U single point, 3 runs (10 atoms, spin-polarised): from 8 s (100 k-points) to 28 s (8×8×8 k-mesh) on 4 vCPUs (AMD EPYC), summing to 59 s.", "PBEsol+U relaxation (10 atoms, 6×6×6 k-mesh, spin-polarised, 6 steps): 10 s on 16 vCPUs (AMD EPYC).", "PBEsol+U single point with band energies (10 atoms, 432 k-points, bands at 246 k-points, spin-polarised): 17 s on 16 vCPUs (AMD EPYC).", "PBEsol+U single point with band energies, 2 runs (10 atoms, 432 k-points, spin-polarised): 24 s (bands at 30 k-points) and 29 s (bands at 40 k-points) on 4 vCPUs (AMD EPYC).", "PBEsol+U DFPT permittivity and Born charges with their ground state (10 atoms, 196 k-points, further k-points of its own for the field's response, spin-polarised): 27 s on 16 vCPUs (AMD EPYC).", "phono3py and FourPhonon, phonon Boltzmann transport with three-phonon scattering and randomly sampled four-phonon processes, after a fit of force constants to given forces (10 atoms, 1,089 three-phonon q-points): 4.6 min on 16 vCPUs (AMD EPYC).", "Together these used 14 vCPU-hours."]}}